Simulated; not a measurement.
{"material": "Al0.75Sc0.25N with B on 8.33% of the cation sites, as a (0001) film at -1% biaxial strain", "series": ["Wurtzites with 4 B on cation sites, in a cell of 48 formula units, as a film at -1% strain: the host changes", "Al0.75Sc0.25N with 4 B on cation sites, in a cell of 48 formula units, as a film: the strain changes", "Al0.75Sc0.25N with 4 X on cation sites, in a cell of 48 formula units, as a film at -1% strain: the element X changes", "Al0.75Sc0.25N with n B on cation sites, in a cell of 48 formula units, as a film at -1% strain: the number n changes"], "method": "Plane-wave PAW DFT in our DFT code, with static nuclei, in a neutral periodic cell of 48 formula units, Al32Sc12B4N48. Structures were searched with the learned potential PET-MAD, which also proposed the steps, and relaxed on r²SCAN+rVV10's forces at the k-point (¼, ¼, ¼). Values in r²SCAN, PBEsol and LDA are each relaxed again in that functional, on its own lattice, and HSE06's are single points on the r²SCAN+rVV10 structures. Energies, gaps and charges are taken on four k-points that include Γ, after a search for lower electronic states, which also tries spin in the main method, and in the others if the gap is narrow. A gap is between the last filled and the first empty level there, a defect's included. The smooth cutoff is centred at 570 eV, or 510 eV in HSE06. The film is a bulk cell with no surfaces, whose plane is held at this strain from the same composition's stress-free wurtzite phase (positive is tensile). Its height is free. The cations are in one fixed quasi-random arrangement. Coordinations are Hoppe's effective ones, with their weighted bond lengths. The layered structure is the wurtzite's own cell, relaxed with each column's mean buckling held at zero, so it needn't be a minimum. Two cells' levels are lined up by the mean electrostatic potential at their N atoms. There is no vibrational, surface or interface energy.", "known_errors": ["The checks against measurements give mean differences, for r²SCAN+rVV10 unless another method is named. Our marks were set beforehand. A value's is in brackets, and changes between compositions or stresses have to be within 50% of their size, with 80% going the right way.", "The lattice constant a, against AlScN and GaScN films: 0.8% off on 13 values (mark 1%); the changes are 31% off; 9 of 9 go the right way. This met our marks.", "The ratio c/a, against AlScN, AlBN, GaScN and ZnMgO films: 0.9% off on 20 values (mark 1.5%); the changes are 33% off; 12 of 12 go the right way. This met our marks.", "The HSE06 gap, against AlScN, AlBN, AlYN and ZnMgO films: 12% off on 13 values (mark 10%); the changes are 39% off; 7 of 8 go the right way. This missed our marks.", "The dopant's share past which rock salt is lower than wurtzite, against where it first appears in films: 33% off on 4 values (mark 25%). This missed our marks. It's 49% against 35 to 40% in AlScN, 37% against 58% in ZnMgO, and 19% against 30% in AlCrN.", "Other dopants weren't checked, nor the effects of vacancies or strain.", "VASP's r²SCAN+rVV10 differs by 1% on 7 energies (of 339 meV per formula unit on average).", "In undoped crystals, on 33 energies (of 350 meV per formula unit on average), the differences from the RPA are 3% for r²SCAN+rVV10, 5% for r²SCAN, 9% for PBEsol, 6% for LDA and 4% for HSE06.", "A doped cell's stress-free phases are searched twice, the second time harder. So a lower form may remain.", "Another quasi-random arrangement of the dopants changed 36 energies between phases by 5% on average, and 27 meV per formula unit at most."], "energy_over_the_wurtzite_phase_meV_per_formula_unit": {"layered hexagonal (held flat)": {"r²SCAN+rVV10": 247.5, "r²SCAN": 254.6, "PBEsol": 214.2, "LDA": 212.6, "HSE06": 246.4, "methods_agree_on_the_sign": "yes"}}, "lowest_of_these": {"r²SCAN+rVV10": "wurtzite", "r²SCAN": "wurtzite", "PBEsol": "wurtzite", "LDA": "wurtzite", "HSE06": "wurtzite"}, "changes": {"from": "Al0.75Sc0.25N with B on 8.33% of the cation sites, as a (0001) film at 0% biaxial strain", "the layered hexagonal (held flat) phase's energy over the wurtzite phase's, in meV per formula unit": {"r²SCAN+rVV10": 40.4, "r²SCAN": 38.8, "PBEsol": 40.7, "LDA": 43.0, "HSE06": 38.9, "methods_agree_on_the_sign": "yes"}, "the wurtzite phase's gap, in eV": {"r²SCAN+rVV10": 0.1, "r²SCAN": 0.1, "PBEsol": 0.11, "LDA": 0.11, "HSE06": 0.09, "methods_agree_on_the_sign": "yes"}, "the wurtzite phase's last filled and first empty levels, in eV": {"HSE06": [-0.03, 0.06]}}, "phases": {"wurtzite": {"search": "PET-MAD relaxed 17 starts, of which 17 kept this phase, and r²SCAN+rVV10 refined 1.", "r²SCAN+rVV10": {"a_A": 3.174, "c_A": 5.005, "c_over_a": 1.577, "mean_u": 0.3811, "least_and_most_buckling_of_a_column_A": [0.36, 0.91], "volume_per_cation_site_A3": 21.83, "by_element": {"Al": {"coordination": 4.0, "bond_A": 1.89, "bader_charge_e": 2.5}, "B": {"coordination": 2.9, "bond_A": 1.505, "bader_charge_e": 2.25}, "Sc": {"coordination": 3.9, "bond_A": 2.063, "bader_charge_e": 1.88}, "N": {"coordination": 3.2, "bond_A": 1.828, "bader_charge_e": -2.32}}, "mean_stress_in_the_plane_GPa": -3.3}, "r²SCAN": {"a_A": 3.178, "c_A": 5.016}, "PBEsol": {"a_A": 3.179, "c_A": 5.002}, "LDA": {"a_A": 3.154, "c_A": 4.955}, "gap_eV": {"r²SCAN+rVV10": 2.65, "r²SCAN": 2.67, "PBEsol": 2.29, "LDA": 2.26, "HSE06": 3.47}}, "layered hexagonal (held flat)": {"r²SCAN+rVV10": {"a_A": 3.174, "c_A": 4.618, "c_over_a": 1.455, "mean_u": 0.5, "least_and_most_buckling_of_a_column_A": [0.0, 0.0], "volume_per_cation_site_A3": 20.14, "by_element": {"Al": {"coordination": 3.5, "bond_A": 1.842, "bader_charge_e": 2.51}, "B": {"coordination": 2.9, "bond_A": 1.495, "bader_charge_e": 2.28}, "Sc": {"coordination": 4.2, "bond_A": 2.047, "bader_charge_e": 1.86}, "N": {"coordination": 3.0, "bond_A": 1.796, "bader_charge_e": -2.33}}, "mean_stress_in_the_plane_GPa": -20.6}, "r²SCAN": {"a_A": 3.178, "c_A": 4.643}, "PBEsol": {"a_A": 3.179, "c_A": 4.587}, "LDA": {"a_A": 3.154, "c_A": 4.53}, "gap_eV": {"r²SCAN+rVV10": 2.27, "r²SCAN": 2.33, "PBEsol": 1.81, "LDA": 1.72, "HSE06": 3.08}, "last_filled_and_first_empty_levels'_shifts_from_the_wurtzite_phase_eV": {"HSE06": [0.18, -0.21]}}}, "r²SCAN+rVV10_structure_of_the_wurtzite_phase": {"cell_A": [[9.522, 0.0, 0.0], [0.0, 10.995, 0.0], [0.0, 0.0, 10.01]], "fractional_positions": {"Al": "0.9997 0.9976 0.0006; 0.1681 0.2473 0.9987; 0.0010 0.1665 0.2479; 0.1587 0.4099 0.2419; 0.9931 0.0053 0.5047; 0.1550 0.2606 0.5032; 0.0027 0.1743 0.7530; 0.0059 0.4866 0.9734; 0.1551 0.9211 0.2618; 0.9837 0.4989 0.4949; 0.1515 0.7520 0.5010; 0.9782 0.6533 0.7427; 0.1562 0.9134 0.7486; 0.3315 0.1717 0.2607; 0.5007 0.4096 0.2487; 0.5129 0.2514 0.4945; 0.3295 0.4975 0.0033; 0.4914 0.7488 0.0003; 0.5045 0.9193 0.2602; 0.5060 0.7499 0.5093; 0.5040 0.9160 0.7479; 0.8468 0.2477 0.9887; 0.6746 0.1612 0.2548; 0.6740 0.0001 0.5055; 0.8364 0.2580 0.4971; 0.6856 0.1717 0.7425; 0.8371 0.7364 0.0031; 0.8393 0.9203 0.2558; 0.6695 0.5033 0.4987; 0.8260 0.7524 0.5002; 0.6660 0.6678 0.7540; 0.8392 0.9138 0.7498", "B": "0.2023 0.3898 0.7672; 0.9953 0.7118 0.2753; 0.8850 0.3949 0.7543; 0.6152 0.5293 0.0199", "Sc": "0.1406 0.7423 0.0066; 0.3310 0.9986 0.0053; 0.5151 0.2607 0.0027; 0.3317 0.9980 0.4881; 0.3376 0.1669 0.7358; 0.5122 0.4183 0.7506; 0.3215 0.6654 0.2528; 0.3259 0.4886 0.4951; 0.3226 0.6617 0.7422; 0.6751 0.9967 0.9922; 0.8364 0.4204 0.2252; 0.6684 0.6731 0.2390", "N": "0.9994 0.0027 0.1917; 0.1684 0.2437 0.1892; 0.9994 0.1684 0.4407; 0.1411 0.4156 0.4292; 0.9984 0.0085 0.6933; 0.1574 0.2731 0.6974; 0.0085 0.1593 0.9409; 0.1819 0.4062 0.9179; 0.0162 0.4861 0.1564; 0.1326 0.7539 0.2203; 0.9892 0.6717 0.4227; 0.1455 0.9144 0.4470; 0.9615 0.4932 0.6812; 0.1374 0.7490 0.6896; 0.9793 0.6485 0.9268; 0.1557 0.9158 0.9375; 0.3301 0.0006 0.2251; 0.5049 0.2412 0.2077; 0.3298 0.1875 0.4540; 0.5153 0.4132 0.4340; 0.3295 0.9837 0.6969; 0.5229 0.2421 0.6813; 0.3359 0.1751 0.9426; 0.5121 0.4489 0.9562; 0.3314 0.4821 0.1949; 0.4895 0.7650 0.1871; 0.3289 0.6768 0.4649; 0.5181 0.9111 0.4470; 0.3028 0.4728 0.7017; 0.5082 0.7553 0.6971; 0.3280 0.6619 0.9574; 0.5007 0.9050 0.9350; 0.6702 0.9958 0.2015; 0.8346 0.2366 0.1797; 0.6764 0.1638 0.4441; 0.8255 0.4182 0.4320; 0.6748 0.0017 0.6979; 0.8474 0.2657 0.6868; 0.6849 0.1728 0.9285; 0.8682 0.3933 0.8991; 0.6465 0.4997 0.1605; 0.8652 0.7523 0.1988; 0.6648 0.6689 0.4407; 0.8348 0.9178 0.4451; 0.6491 0.5225 0.6760; 0.8263 0.7524 0.6895; 0.6592 0.6541 0.9622; 0.8487 0.8989 0.9399"}}, "run_times": ["one phase's search with PET-MAD, and its r²SCAN+rVV10 relaxations in our DFT code, 2 runs (96 atoms): 271 to 345 s each on 8 vCPUs (AMD EPYC).", "one phase's r²SCAN+rVV10 relaxations in our DFT code as a clamped film, with starts and steps from PET-MAD (96 atoms): 163 s on 8 vCPUs (Intel Xeon).", "one route's r²SCAN+rVV10 relaxations and elastic bands in our DFT code, with starts and steps from PET-MAD (96 atoms): 1,999 s on 8 vCPUs (Intel Xeon).", "r²SCAN+rVV10 single points in our DFT code, with a search for lower electronic states and Bader charges (96 atoms): 534 s on 8 vCPUs (AMD EPYC 9755).", "the phases, bands and saddle relaxed again in r²SCAN, in our DFT code, with steps from PET-MAD (96 atoms): 993 s on 8 vCPUs (AMD EPYC).", "r²SCAN single points in our DFT code, with a search for lower electronic states (96 atoms): 176 s on 8 vCPUs (AMD EPYC 9755).", "the phases, bands and saddle relaxed again in PBEsol, in our DFT code, with steps from PET-MAD (96 atoms): 933 s on 8 vCPUs (Intel Xeon).", "PBEsol single points in our DFT code, with a search for lower electronic states (96 atoms): 41 s on 8 vCPUs (AMD EPYC).", "the phases, bands and saddle relaxed again in LDA, in our DFT code, with steps from PET-MAD (96 atoms): 667 s on 8 vCPUs (Intel Xeon).", "LDA single points in our DFT code, with a search for lower electronic states (96 atoms): 105 s on 8 vCPUs (Intel Xeon).", "HSE06 single points in our DFT code, with a search for lower electronic states (96 atoms): 26 s on one H100."]}